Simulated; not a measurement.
{"formula": "La5RhSb2", "space_group": "Pnma", "property": "electric field gradients and quadrupole couplings", "method": {"name": "r²SCAN+rVV10", "program": "dft", "known_error": "These runs use the DFT code's usual PAW data, as the ground state did."}, "notes": ["The gradients are for atoms at rest. Vzz is the tensor's principal value of largest size. A coupling is the size of eQVzz/h, for the isotope's tabulated quadrupole moment Q (Stone, IAEA, INDC(NDS)-0833, 2021). A site's number counts its element's sites in the structure's order.", "Spin–orbit coupling is left out, which can move the gradients at and beside Sb. In our tests it moved some heavy elements' by next to nothing, and Bi's in Bi₂Se₃ by over half.", "The gradients are those of the magnetic state, whose order, uneven filling of the orbitals or slight distortion can give a site a gradient or an asymmetry that the structure's symmetry forbids. Where it makes a site's atoms differ, the largest is given. An NQR line leaves out the hyperfine field of that order, which would split it."], "caution": "Some of these results are doubtful; see the notes after them.", "values": {"sites": {"La1": {"Vzz_1e21_V_per_m2": 13.9, "asymmetry": 0.53, "isotope": "139La", "quadrupole_coupling_size_MHz": 69.4, "highest_NQR_line_MHz": 14.4}, "La2": {"Vzz_1e21_V_per_m2": 4.91, "asymmetry": 0.68, "isotope": "139La", "quadrupole_coupling_size_MHz": 24.5, "highest_NQR_line_MHz": 4.98}, "La3": {"Vzz_1e21_V_per_m2": 6.9, "asymmetry": 0.08, "isotope": "139La", "quadrupole_coupling_size_MHz": 34.4, "highest_NQR_line_MHz": 7.36}, "La4": {"Vzz_1e21_V_per_m2": -6.13, "asymmetry": 0.42, "isotope": "139La", "quadrupole_coupling_size_MHz": 30.5, "highest_NQR_line_MHz": 6.42}, "Rh": {"Vzz_1e21_V_per_m2": -6.15, "asymmetry": 0.45}, "Sb": {"Vzz_1e21_V_per_m2": -5.8, "asymmetry": 0.24, "Vzz_axis": "at 45° to its shortest bond (to La)", "isotope": "121Sb", "quadrupole_coupling_size_MHz": 76.1, "highest_NQR_line_MHz": 22.6}}}, "structure": {"cell": {"a": 12.843, "b": 9.219, "c": 8.346}, "sites": [["La", "4c", 0.003, 0.25, 0.0435], ["La", "4c", 0.1991, 0.25, 0.6261], ["La", "4c", 0.2955, 0.25, 0.1499], ["La", "8d", 0.0641, 0.538, 0.3127], ["Rh", "4c", 0.0136, 0.25, 0.4273], ["Sb", "8d", 0.1734, 0.0064, 0.9231]], "relaxed_in": "r²SCAN+rVV10", "starting_structure": "a calculated one from the Alexandria database"}, "ground_state": {"method": "r²SCAN+rVV10", "program": "dft", "energy_above_hull_meV_per_atom": 0, "magnetic_order": "ferromagnetic", "kind_of_order_is_decided_in_this_method": false}, "notes_on_the_results": {"notes": ["At La1, La2, La3, La4 and Rh, a coarser mesh of k-points may change the gradient by up to a quarter, or by 0.04 × 10²¹ V/m² where it is small.", "The remaining notes are on the crystal's structure and ground state.", "The magnetic order is undecided, since a rougher run with opposed spins, which are slight within the atomic spheres, ended near or below parallel spins and wasn't followed up. DFT often gives a metal weak moments that the real one lacks, so this one's may not be real."]}, "run_times": {"this_property": ["r²SCAN+rVV10 single point with electric field gradients (32 atoms, 96 k-points, spin-polarised): 14 min on 16 vCPUs (Intel Xeon).", "r²SCAN+rVV10 single point with electric field gradients on a coarser k-mesh as a check (32 atoms, 72 k-points, spin-polarised): 19 min on 16 vCPUs (Intel Xeon).", "Together these used 8.7 vCPU-hours."]}}